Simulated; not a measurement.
{"formula": "K2TeS3", "space_group": "P2_1/c", "property": "effective masses", "method": {"name": "r²SCAN+rVV10 without spin–orbit coupling or phonons, as the bare bands' conductivity masses, averaged over each edge's carriers at 300 K", "program": "The DFT code and BoltzTraP2 26.3.1", "known_error": "We have no test on bands as narrow as its holes', whose masses depend strongly on the functional, and whose real carriers often hop as small polarons, while in our tests the electrons' masses of 12 semiconductors were 8% off HSE06's."}, "notes": ["A carrier's mass is the harmonic mean over directions.", "The distance to the next band is the least at one k-point, among the states within 0.1 eV of the edge.", "Spin–orbit coupling on its heavy atoms can change the masses markedly.", "Coordinates of k are in the reciprocal axes of the conventional cell.", "The remaining notes are on the crystal's structure and ground state.", "The gap in r²SCAN+rVV10 is typically 20 to 30% too narrow, by our tests."], "structure": {"cell": {"a": 6.31, "b": 8.932, "c": 14.576, "beta": 115.59}, "sites": [["K", "4e", 0.0088, 0.1064, 0.2468], ["K", "4e", 0.3367, 0.6306, 0.584], ["Te", "4e", 0.285, 0.1741, 0.5795], ["S", "4e", 0.0762, 0.6351, 0.913], ["S", "4e", 0.1849, 0.1646, 0.9379], ["S", "4e", 0.4793, 0.1612, 0.2184]], "relaxed_in": "r²SCAN+rVV10", "starting_structure": "a measured one from the Crystallography Open Database"}, "values": {"electron_mass_mₑ": 0.88, "electron_masses_by_direction_mₑ": {"along a": 0.3, "normal to the ab plane": 23, "along b": 26}, "electron_density_of_states_mass_mₑ": 4.2, "effective_density_of_conduction_states_at_300_K_per_cm3": 2.2e+20, "conduction_bottom_at": "zone-boundary point k = (0.5, 0, −0.5)", "distance_to_the_next_conduction_band_eV": 0.0, "hole_mass_mₑ": 14, "hole_masses_by_direction_mₑ": {"along b": 8.9, "at 2° from the normal to the bc plane": 16, "at 2° from c": 27}, "hole_density_of_states_mass_mₑ": 15, "effective_density_of_valence_states_at_300_K_per_cm3": 1.4e+21, "valence_top_at": "near k = (0.17, 0.13, −0.42)", "distance_to_the_next_valence_band_eV": 0.0}, "ground_state": {"method": "r²SCAN+rVV10", "program": "dft", "energy_above_hull_meV_per_atom": 0, "magnetic_order": "none"}, "notes_on_the_results": {"notes": ["Two bands meet at the conduction bottom, to within 5 meV."]}, "run_times": {"this_property": ["r²SCAN+rVV10 single point with band energies, 6 runs (24 atoms, 12 k-points): from 11 s (bands at 28 k-points) to 59 s (bands at 320 k-points) on 16 vCPUs (AMD EPYC), summing to 4.0 min.", "r²SCAN+rVV10 single point with band energies (24 atoms, 12 k-points, bands at 2 k-points): 17 s on 4 vCPUs (AMD EPYC).", "BoltzTraP2, band interpolation and Boltzmann transport (24 atoms, 16 bands, 703 irreducible k-points): 15 s on 4 vCPUs (AMD EPYC).", "Together these used 67 vCPU-minutes."]}}